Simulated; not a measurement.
{"series": "Core levels of the products of the adsorption of the C2 hydrocarbons on Si₀.₅Ge₀.₅(100)-(2×1), with one H on each dimer atom", "what_changes": "the order of the C–C bond", "about": "These values are gathered from the members' own records, and the series may have further members that aren't given here. A pair of members is compared in the methods that have both. The methods disagree on it if two put it in opposite orders, each by more than any stated margin, and it's otherwise too close to tell if one is within that margin. Signs are counted likewise. A percentage is null where the mean size is within the margin. Agreement between methods doesn't show that they're right.", "quantities": [{"quantity": "C 1s binding energy from the clean face's vacuum level, in eV", "methods_and_checks": ["Plane-wave PAW DFT in VASP 6.6.1, as the difference of total energies with and without a core hole, corrected on a surface for the hole's periodic images. Each functional takes the same structure, which r²SCAN+rVV10 in our DFT code relaxed, mostly from a learned potential's proposal. Each element's binding energies are tied to one measured line, so the functionals' agreement on their size shows little, and it's their changes between members that test them. The runs have a frozen core, and on our test molecules r²SCAN's 2p shifts of Al, Si, P and S were on average 6 to 7% larger than all-electron PySCF's, by up to 0.6 eV, and some metals' were off by as large a share or more. A small shift whose initial- and final-state parts nearly cancel can be off by a larger one. A member with unlike atoms of an element gives the sort that its note names. Unless the quantity names an element, that atom can be of another element from one member to the next, as the one that binds comes first. Outside metals each face has its own zero, its vacuum level, so a change of binding energy between faces includes that of their potentials, and spectra wouldn't show it as it stands. Members can differ in their site and coverage, and their own records have the known errors."], "members": [{"member": "C2H4", "note": "1s of C in C2H5, bonded to 2 H and C, and to Si of the surface", "r²SCAN": 288.77, "HSE06": 288.79, "PBEsol": 288.83}, {"member": "C2H2", "note": "1s of C in C2H2, bonded to H and C, and to Si of the surface; its own record has a doubt. Its energy was slow to settle, probably as electrons drifted into a level that the hole pulls down, so every functional's value may include some or all of that transfer.", "r²SCAN": 288.39, "HSE06": 288.45, "PBEsol": 288.46}], "agreement": {"margin": 0.1, "all methods": {"on_each_member's_sign": {"agree": 2, "disagree": 0}, "on_each_pair's_order": {"agree": 1, "disagree": 0}}, "HSE06 against r²SCAN": {"on_each_member's_sign": {"agree": 2, "disagree": 0}, "on_each_pair's_order": {"agree": 1, "disagree": 0}, "mean_difference": 0.04, "mean_absolute_difference_as_percent_of_the_mean_size": 0.0, "mean_absolute_difference_in_changes_between_members_as_percent_of_their_mean_size": 10.5}, "PBEsol against r²SCAN": {"on_each_member's_sign": {"agree": 2, "disagree": 0}, "on_each_pair's_order": {"agree": 1, "disagree": 0}, "mean_difference": 0.065, "mean_absolute_difference_as_percent_of_the_mean_size": 0.0, "mean_absolute_difference_in_changes_between_members_as_percent_of_their_mean_size": 2.6}}}, {"quantity": "shift of the named atom's line from the free molecule's, in eV", "methods_and_checks": ["Plane-wave PAW DFT in VASP 6.6.1, as the difference of total energies with and without a core hole, corrected on a surface for the hole's periodic images. Each functional takes the same structure, which r²SCAN+rVV10 in our DFT code relaxed, mostly from a learned potential's proposal. Each element's binding energies are tied to one measured line, so the functionals' agreement on their size shows little, and it's their changes between members that test them. The runs have a frozen core, and on our test molecules r²SCAN's 2p shifts of Al, Si, P and S were on average 6 to 7% larger than all-electron PySCF's, by up to 0.6 eV, and some metals' were off by as large a share or more. A small shift whose initial- and final-state parts nearly cancel can be off by a larger one. A member with unlike atoms of an element gives the sort that its note names. Unless the quantity names an element, that atom can be of another element from one member to the next, as the one that binds comes first. Outside metals each face has its own zero, its vacuum level, so a change of binding energy between faces includes that of their potentials, and spectra wouldn't show it as it stands. Members can differ in their site and coverage, and their own records have the known errors."], "members": [{"member": "C2H4", "note": "1s of C in C2H5, bonded to 2 H and C, and to Si of the surface; counted from free C2H4's C bonded to 2 H and C", "r²SCAN": -2.06, "HSE06": -2.06, "PBEsol": -2.1}, {"member": "C2H2", "note": "1s of C in C2H2, bonded to H and C, and to Si of the surface; counted from free C2H2's C bonded to H and C; its own record has a doubt. Its energy was slow to settle, probably as electrons drifted into a level that the hole pulls down, so every functional's value may include some or all of that transfer.", "r²SCAN": -2.97, "HSE06": -2.95, "PBEsol": -3.0}], "agreement": {"margin": 0.1, "all methods": {"on_each_member's_sign": {"agree": 2, "disagree": 0}, "on_each_pair's_order": {"agree": 1, "disagree": 0}}, "HSE06 against r²SCAN": {"on_each_member's_sign": {"agree": 2, "disagree": 0}, "on_each_pair's_order": {"agree": 1, "disagree": 0}, "mean_difference": 0.01, "mean_absolute_difference_as_percent_of_the_mean_size": 0.4, "mean_absolute_difference_in_changes_between_members_as_percent_of_their_mean_size": 2.2}, "PBEsol against r²SCAN": {"on_each_member's_sign": {"agree": 2, "disagree": 0}, "on_each_pair's_order": {"agree": 1, "disagree": 0}, "mean_difference": -0.035, "mean_absolute_difference_as_percent_of_the_mean_size": 1.4, "mean_absolute_difference_in_changes_between_members_as_percent_of_their_mean_size": 1.1}}}, {"quantity": "shift from the substrate's own line, of a surface atom that the species has changed, in eV", "methods_and_checks": ["Plane-wave PAW DFT in VASP 6.6.1, as the difference of total energies with and without a core hole, corrected on a surface for the hole's periodic images. Each functional takes the same structure, which r²SCAN+rVV10 in our DFT code relaxed, mostly from a learned potential's proposal. Each element's binding energies are tied to one measured line, so the functionals' agreement on their size shows little, and it's their changes between members that test them. The runs have a frozen core, and on our test molecules r²SCAN's 2p shifts of Al, Si, P and S were on average 6 to 7% larger than all-electron PySCF's, by up to 0.6 eV, and some metals' were off by as large a share or more. A small shift whose initial- and final-state parts nearly cancel can be off by a larger one. A member with unlike atoms of an element gives the sort that its note names. Unless the quantity names an element, that atom can be of another element from one member to the next, as the one that binds comes first. Outside metals each face has its own zero, its vacuum level, so a change of binding energy between faces includes that of their potentials, and spectra wouldn't show it as it stands. Members can differ in their site and coverage, and their own records have the known errors."], "members": [{"member": "C2H4", "note": "2p3/2 of surface Si bonded to Si and 2 Ge, and to C of the species", "r²SCAN": 0.17, "HSE06": 0.17, "PBEsol": 0.14}, {"member": "C2H2", "note": "2p3/2 of surface Si bonded to H, Si and Ge, and to C of the species", "r²SCAN": 0.37, "HSE06": 0.36, "PBEsol": 0.28}], "agreement": {"margin": 0.1, "all methods": {"on_each_member's_sign": {"agree": 2, "disagree": 0}, "on_each_pair's_order": {"agree": 1, "disagree": 0}}, "HSE06 against r²SCAN": {"on_each_member's_sign": {"agree": 2, "disagree": 0}, "on_each_pair's_order": {"agree": 1, "disagree": 0}, "mean_difference": -0.005, "mean_absolute_difference_as_percent_of_the_mean_size": 1.9, "mean_absolute_difference_in_changes_between_members_as_percent_of_their_mean_size": 5.0}, "PBEsol against r²SCAN": {"on_each_member's_sign": {"agree": 2, "disagree": 0}, "on_each_pair's_order": {"agree": 1, "disagree": 0}, "mean_difference": -0.06, "mean_absolute_difference_as_percent_of_the_mean_size": 22.2, "mean_absolute_difference_in_changes_between_members_as_percent_of_their_mean_size": 30.0}}}]}